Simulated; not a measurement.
{"formula": "C16H14FeN6S4", "space_group": "P-1", "property": "surface energy and band edges", "of": {"face": "(0 1 -1)", "termination": "2 H (out of C2H4), with CN at 0.89 Å, C2H2 (out of C2H4) at 1.96 Å and S at 2.87 Å beneath it as cut"}, "method": {"name": "r²SCAN+rVV10 on a slab, with HSE06 for the band edges that are marked so", "program": "dft"}, "notes": ["The cut isn't flat, but goes round some atoms.", "The cut breaks only hydrogen bonds, 3.2 H···N (2.11 Å) per nm², for the two new faces together.", "The slab is bare and stoichiometric. A learned potential (PET-OMat) chose its cut and starting positions, from which r²SCAN+rVV10 relaxed it, with its middle held.", "The remaining notes are on the crystal's structure and ground state.", "Without a U, the gap in r²SCAN+rVV10 of a compound with moments on an open d shell can be several times too narrow.", "r²SCAN+rVV10 can choose the wrong magnetic order, or give one to a crystal that really has none."], "caution": "Some of these results are doubtful; see the notes after them.", "structure": {"cell": {"a": 5.664, "b": 9.022, "c": 10.509, "alpha": 105.32, "beta": 102.64, "gamma": 102.81}, "sites": [["Fe", "1a", 0, 0, 0], ["C", "2i", 0.0233, 0.4214, 0.7926], ["C", "2i", 0.039, 0.9062, 0.7002], ["C", "2i", 0.1047, 0.4932, 0.2724], ["C", "2i", 0.3438, 0.801, 0.2887], ["C", "2i", 0.3608, 0.5633, 0.3479], ["C", "2i", 0.4153, 0.81, 0.9802], ["C", "2i", 0.4797, 0.7197, 0.3545], ["C", "2i", 0.498, 0.5243, 0.5761], ["N", "2i", 0.0426, 0.0403, 0.2093], ["N", "2i", 0.0988, 0.7288, 0.2178], ["N", "2i", 0.2527, 0.8648, 0.0012], ["H", "2i", 0.0036, 0.7935, 0.1709], ["H", "2i", 0.0052, 0.3722, 0.2639], ["H", "2i", 0.2211, 0.468, 0.8531], ["H", "2i", 0.3009, 0.4938, 0.5776], ["H", "2i", 0.3222, 0.2208, 0.5875], ["H", "2i", 0.4217, 0.9227, 0.2907], ["H", "2i", 0.4176, 0.3459, 0.3741], ["S", "2i", 0.1503, 0.8308, 0.5779], ["S", "2i", 0.359, 0.2668, 0.0504]], "relaxed_in": "r²SCAN+rVV10", "starting_structure": "a measured one from the Crystallography Open Database", "slab": {"atoms": 123, "thickness_A": 23.0, "surface_cell": {"a": 5.66, "b": 11.19, "gamma": 97.0}}}, "values": {"surface_energy_J_per_m2": null, "ionisation_energy_eV": null, "electron_affinity_eV": null}, "ground_state": {"method": "r²SCAN+rVV10", "program": "dft", "energy_above_hull_meV_per_atom": 221, "magnetic_order": "ferromagnetic", "kind_of_order_is_decided_in_this_method": false}, "notes_on_the_results": {"notes": ["The slab, or the cell that it's set against, may not have kept the crystal's state of spins and orbitals, since the slab has under a quarter of that cell's gap. So its figures are unreliable, and none is given as a value.", "The remaining notes are on the crystal's structure and ground state.", "The magnetic order is undecided, since the lowest states are too close to rank with confidence."], "on_the_method": {"known_error": "None applies, since it gives no value."}}, "run_times": {"this_property": ["The learned potential PET-OMat, first guess at the structure, which DFT may not use (41 atoms): 33 s on 4 vCPUs (AMD EPYC).", "The learned potential PET-OMat, screening and relaxations of candidate slabs, 6 runs: from 8 s (at most 96 atoms) to 17 min (at most 200 atoms, 10 faces) on 16 vCPUs, summing to 39 min.", "r²SCAN+rVV10 relaxation in a fixed cell, 8 runs (spin-polarised, cell with vacuum): from 2.9 min (82 atoms, 28 k-points, 7 steps) to 14 min (123 atoms, 28 k-points, 18 steps) on 16 vCPUs (AMD EPYC), summing to 45 min.", "r²SCAN+rVV10 single point, 17 runs (spin-polarised): from 23 s (41 atoms, 70 k-points) to 7.5 min (123 atoms, 60 k-points, cell with vacuum) on 16 vCPUs, summing to 39 min.", "r²SCAN+rVV10 single point with band energies, 5 runs (spin-polarised): from 16 s (41 atoms, 16 k-points, bands at 1 k-point) to 7.3 min (123 atoms, 50 k-points, bands at 22 k-points, cell with vacuum) on 16 vCPUs (AMD EPYC), summing to 17 min.", "HSE06 single point with band energies (41 atoms, 16 k-points, bands at 4 k-points, spin-polarised): 83 s on 16 vCPUs (AMD EPYC).", "HSE06 single point, 3 runs (spin-polarised, cell with vacuum): from 7.0 min to 16 min (both of those: 82 atoms, 8 k-points) on 16 vCPUs (AMD EPYC), summing to 32 min.", "Together these used 46 vCPU-hours.", "These runs were for 4 cuts of its faces together."]}}